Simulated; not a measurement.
{"series": "Responses to fields and strains: ZnO with n Li on cation sites and n In on cation sites, in a cell of 48 formula units, stress-free", "what_changes": "the number n", "about": "These values are gathered from the members' own records, and the series may have further members that aren't given here. A pair of members is compared in the methods that have both. The methods disagree on it if two put it in opposite orders, each by more than any stated margin, and it's otherwise too close to tell if one is within that margin. Signs are counted likewise. A percentage is null where the mean size is within the margin. Agreement between methods doesn't show that they're right.", "quantities": [{"quantity": "the wurtzite phase's static permittivity along c", "methods_and_checks": ["DFT, for one domain at 0 K, from structures that the learned potential PET-MAD proposed. Each functional has its own relaxations. Against measurements, the static permittivity of stress-free cells in r²SCAN+rVV10 had errors of +12 to +18% (2 values) in ZnO and its alloys."], "members": [{"member": "n = 0 (Zn48O48)", "r²SCAN+rVV10": 9.52, "r²SCAN": 9.65, "PBEsol": 10.86, "LDA": 10.11, "HSE06": 9.04}, {"member": "n = 2 (Zn44Li2In2O48)", "r²SCAN+rVV10": 9.8, "r²SCAN": 9.91, "PBEsol": 11.12, "LDA": 10.4, "HSE06": 9.31}, {"member": "n = 4 (Zn40Li4In4O48)", "note": "Its own record lists a doubt. In PBEsol and LDA the wurtzite phase's gap is under 0.6 eV, where a functional's error in the gap can weigh heavily on the responses.", "r²SCAN+rVV10": 10.95, "r²SCAN": 11.03, "PBEsol": 12.34, "LDA": 11.72, "HSE06": 10.21}, {"member": "n = 8 (Zn32Li8In8O48)", "note": "Its own record lists a doubt. In PBEsol and LDA the wurtzite phase's gap is under 0.6 eV, where a functional's error in the gap can weigh heavily on the responses.", "r²SCAN+rVV10": 12.8, "r²SCAN": 13.03, "PBEsol": 14.83, "LDA": 13.78, "HSE06": 14.13}, {"member": "n = 12 (Zn24Li12In12O48)", "note": "Its own record lists a doubt. In PBEsol and LDA the wurtzite phase's gap is under 0.6 eV, where a functional's error in the gap can weigh heavily on the responses.", "r²SCAN+rVV10": 13.48, "r²SCAN": 13.57, "PBEsol": 15.05, "LDA": 14.3, "HSE06": 13.65}], "agreement": {"margin": 0.05, "all methods": {"on_each_member's_sign": {"agree": 5, "disagree": 0}, "on_each_pair's_order": {"agree": 9, "disagree": 1}}, "r²SCAN against r²SCAN+rVV10": {"on_each_member's_sign": {"agree": 5, "disagree": 0}, "on_each_pair's_order": {"agree": 10, "disagree": 0}, "mean_difference": 0.128, "mean_absolute_difference_as_percent_of_the_mean_size": 1.1, "mean_absolute_difference_in_changes_between_members_as_percent_of_their_mean_size": 3.1}, "PBEsol against r²SCAN+rVV10": {"on_each_member's_sign": {"agree": 5, "disagree": 0}, "on_each_pair's_order": {"agree": 10, "disagree": 0}, "mean_difference": 1.53, "mean_absolute_difference_as_percent_of_the_mean_size": 13.5, "mean_absolute_difference_in_changes_between_members_as_percent_of_their_mean_size": 15.1}, "LDA against r²SCAN+rVV10": {"on_each_member's_sign": {"agree": 5, "disagree": 0}, "on_each_pair's_order": {"agree": 10, "disagree": 0}, "mean_difference": 0.752, "mean_absolute_difference_as_percent_of_the_mean_size": 6.6, "mean_absolute_difference_in_changes_between_members_as_percent_of_their_mean_size": 9.2}, "HSE06 against r²SCAN+rVV10": {"on_each_member's_sign": {"agree": 5, "disagree": 0}, "on_each_pair's_order": {"agree": 9, "disagree": 1}, "mean_difference": -0.042, "mean_absolute_difference_as_percent_of_the_mean_size": 5.7, "mean_absolute_difference_in_changes_between_members_as_percent_of_their_mean_size": 44.0}}}, {"quantity": "the wurtzite phase's e33, in C/m²", "methods_and_checks": ["DFT, for one domain at 0 K, from structures that the learned potential PET-MAD proposed. Each functional has its own relaxations. Against measurements, the constants e of stress-free cells in r²SCAN+rVV10 had errors of +9 to +43% (3 values) in ZnO and its alloys."], "members": [{"member": "n = 0 (Zn48O48)", "r²SCAN+rVV10": 1.33, "r²SCAN": 1.26, "PBEsol": 1.25, "LDA": 1.32, "HSE06": 1.16}, {"member": "n = 2 (Zn44Li2In2O48)", "r²SCAN+rVV10": 1.41, "r²SCAN": 1.34, "PBEsol": 1.31, "LDA": 1.39, "HSE06": 1.23}, {"member": "n = 4 (Zn40Li4In4O48)", "note": "Its own record lists a doubt. In PBEsol and LDA the wurtzite phase's gap is under 0.6 eV, where a functional's error in the gap can weigh heavily on the responses.", "r²SCAN+rVV10": 1.39, "r²SCAN": 1.26, "PBEsol": 1.19, "LDA": 1.29, "HSE06": 1.12}, {"member": "n = 8 (Zn32Li8In8O48)", "note": "Its own record lists a doubt. In PBEsol and LDA the wurtzite phase's gap is under 0.6 eV, where a functional's error in the gap can weigh heavily on the responses.", "r²SCAN+rVV10": 2.22, "r²SCAN": 2.08, "PBEsol": 1.95, "LDA": 2.13, "HSE06": 1.56}, {"member": "n = 12 (Zn24Li12In12O48)", "note": "Its own record lists a doubt. In PBEsol and LDA the wurtzite phase's gap is under 0.6 eV, where a functional's error in the gap can weigh heavily on the responses.", "r²SCAN+rVV10": 1.95, "r²SCAN": 1.84, "PBEsol": 1.74, "LDA": 1.79, "HSE06": 1.83}], "agreement": {"margin": 0.015, "all methods": {"on_each_member's_sign": {"agree": 5, "disagree": 0}, "on_each_pair's_order": {"agree": 8, "disagree": 2}}, "r²SCAN against r²SCAN+rVV10": {"on_each_member's_sign": {"agree": 5, "disagree": 0}, "on_each_pair's_order": {"agree": 9, "disagree": 0, "too_close_to_tell": 1}, "mean_difference": -0.104, "mean_absolute_difference_as_percent_of_the_mean_size": 6.3, "mean_absolute_difference_in_changes_between_members_as_percent_of_their_mean_size": 8.5}, "PBEsol against r²SCAN+rVV10": {"on_each_member's_sign": {"agree": 5, "disagree": 0}, "on_each_pair's_order": {"agree": 9, "disagree": 1}, "mean_difference": -0.172, "mean_absolute_difference_as_percent_of_the_mean_size": 10.4, "mean_absolute_difference_in_changes_between_members_as_percent_of_their_mean_size": 20.9}, "LDA against r²SCAN+rVV10": {"on_each_member's_sign": {"agree": 5, "disagree": 0}, "on_each_pair's_order": {"agree": 9, "disagree": 1}, "mean_difference": -0.076, "mean_absolute_difference_as_percent_of_the_mean_size": 4.6, "mean_absolute_difference_in_changes_between_members_as_percent_of_their_mean_size": 16.2}, "HSE06 against r²SCAN+rVV10": {"on_each_member's_sign": {"agree": 5, "disagree": 0}, "on_each_pair's_order": {"agree": 8, "disagree": 2}, "mean_difference": -0.28, "mean_absolute_difference_as_percent_of_the_mean_size": 16.9, "mean_absolute_difference_in_changes_between_members_as_percent_of_their_mean_size": 50.4}}}, {"quantity": "the wurtzite phase's d33 with its plane clamped, in pm/V", "methods_and_checks": ["DFT, for one domain at 0 K, from structures that the learned potential PET-MAD proposed. Each functional has its own relaxations. Against measurements, the constants d of stress-free cells in r²SCAN+rVV10 had errors of +71 to +122% (2 values) in ZnO and its alloys."], "members": [{"member": "n = 0 (Zn48O48)", "r²SCAN+rVV10": 5.95, "r²SCAN": 5.71, "PBEsol": 5.75, "LDA": 5.51, "HSE06": 5.3}, {"member": "n = 2 (Zn44Li2In2O48)", "r²SCAN+rVV10": 6.94, "r²SCAN": 6.62, "PBEsol": 6.61, "LDA": 6.37, "HSE06": 6.09}, {"member": "n = 4 (Zn40Li4In4O48)", "note": "Its own record lists a doubt. In PBEsol and LDA the wurtzite phase's gap is under 0.6 eV, where a functional's error in the gap can weigh heavily on the responses.", "r²SCAN+rVV10": 8.3, "r²SCAN": 7.57, "PBEsol": 7.25, "LDA": 7.2, "HSE06": 6.77}, {"member": "n = 8 (Zn32Li8In8O48)", "note": "Its own record lists a doubt. In PBEsol and LDA the wurtzite phase's gap is under 0.6 eV, where a functional's error in the gap can weigh heavily on the responses.", "r²SCAN+rVV10": 17.93, "r²SCAN": 16.88, "PBEsol": 15.5, "LDA": 15.49, "HSE06": 12.6}, {"member": "n = 12 (Zn24Li12In12O48)", "note": "Its own record lists a doubt. In PBEsol and LDA the wurtzite phase's gap is under 0.6 eV, where a functional's error in the gap can weigh heavily on the responses.", "r²SCAN+rVV10": 19.84, "r²SCAN": 17.89, "PBEsol": 16.77, "LDA": 16.52, "HSE06": 17.07}], "agreement": {"margin": 0.05, "all methods": {"on_each_member's_sign": {"agree": 5, "disagree": 0}, "on_each_pair's_order": {"agree": 10, "disagree": 0}}, "r²SCAN against r²SCAN+rVV10": {"on_each_member's_sign": {"agree": 5, "disagree": 0}, "on_each_pair's_order": {"agree": 10, "disagree": 0}, "mean_difference": -0.858, "mean_absolute_difference_as_percent_of_the_mean_size": 7.3, "mean_absolute_difference_in_changes_between_members_as_percent_of_their_mean_size": 10.7}, "PBEsol against r²SCAN+rVV10": {"on_each_member's_sign": {"agree": 5, "disagree": 0}, "on_each_pair's_order": {"agree": 10, "disagree": 0}, "mean_difference": -1.42, "mean_absolute_difference_as_percent_of_the_mean_size": 12.0, "mean_absolute_difference_in_changes_between_members_as_percent_of_their_mean_size": 20.2}, "LDA against r²SCAN+rVV10": {"on_each_member's_sign": {"agree": 5, "disagree": 0}, "on_each_pair's_order": {"agree": 10, "disagree": 0}, "mean_difference": -1.57, "mean_absolute_difference_as_percent_of_the_mean_size": 13.3, "mean_absolute_difference_in_changes_between_members_as_percent_of_their_mean_size": 19.7}, "HSE06 against r²SCAN+rVV10": {"on_each_member's_sign": {"agree": 5, "disagree": 0}, "on_each_pair's_order": {"agree": 10, "disagree": 0}, "mean_difference": -2.23, "mean_absolute_difference_as_percent_of_the_mean_size": 18.9, "mean_absolute_difference_in_changes_between_members_as_percent_of_their_mean_size": 29.1}}}, {"quantity": "the wurtzite phase's thickness coupling kt², in %", "methods_and_checks": ["DFT, for one domain at 0 K, from structures that the learned potential PET-MAD proposed. Each functional has its own relaxations. This quantity wasn't checked against measurements in ZnO."], "members": [{"member": "n = 0 (Zn48O48)", "r²SCAN+rVV10": 8.6, "r²SCAN": 7.8, "PBEsol": 6.9, "LDA": 7.5, "HSE06": 7.1}, {"member": "n = 2 (Zn44Li2In2O48)", "r²SCAN+rVV10": 10.2, "r²SCAN": 9.2, "PBEsol": 8.1, "LDA": 8.8, "HSE06": 8.3}, {"member": "n = 4 (Zn40Li4In4O48)", "note": "Its own record lists a doubt. In PBEsol and LDA the wurtzite phase's gap is under 0.6 eV, where a functional's error in the gap can weigh heavily on the responses.", "r²SCAN+rVV10": 10.6, "r²SCAN": 8.9, "PBEsol": 7.3, "LDA": 8.2, "HSE06": 7.8}, {"member": "n = 8 (Zn32Li8In8O48)", "note": "Its own record lists a doubt. In PBEsol and LDA the wurtzite phase's gap is under 0.6 eV, where a functional's error in the gap can weigh heavily on the responses.", "r²SCAN+rVV10": 26.0, "r²SCAN": 23.3, "PBEsol": 18.7, "LDA": 21.2, "HSE06": 13.6}, {"member": "n = 12 (Zn24Li12In12O48)", "note": "Its own record lists a doubt. In PBEsol and LDA the wurtzite phase's gap is under 0.6 eV, where a functional's error in the gap can weigh heavily on the responses.", "r²SCAN+rVV10": 24.5, "r²SCAN": 21.5, "PBEsol": 18.0, "LDA": 19.0, "HSE06": 20.5}], "agreement": {"margin": 0.15, "all methods": {"on_each_member's_sign": {"agree": 5, "disagree": 0}, "on_each_pair's_order": {"agree": 8, "disagree": 2}}, "r²SCAN against r²SCAN+rVV10": {"on_each_member's_sign": {"agree": 5, "disagree": 0}, "on_each_pair's_order": {"agree": 9, "disagree": 1}, "mean_difference": -1.84, "mean_absolute_difference_as_percent_of_the_mean_size": 11.5, "mean_absolute_difference_in_changes_between_members_as_percent_of_their_mean_size": 12.4}, "PBEsol against r²SCAN+rVV10": {"on_each_member's_sign": {"agree": 5, "disagree": 0}, "on_each_pair's_order": {"agree": 9, "disagree": 1}, "mean_difference": -4.18, "mean_absolute_difference_as_percent_of_the_mean_size": 26.2, "mean_absolute_difference_in_changes_between_members_as_percent_of_their_mean_size": 31.8}, "LDA against r²SCAN+rVV10": {"on_each_member's_sign": {"agree": 5, "disagree": 0}, "on_each_pair's_order": {"agree": 9, "disagree": 1}, "mean_difference": -3.04, "mean_absolute_difference_as_percent_of_the_mean_size": 19.0, "mean_absolute_difference_in_changes_between_members_as_percent_of_their_mean_size": 24.8}, "HSE06 against r²SCAN+rVV10": {"on_each_member's_sign": {"agree": 5, "disagree": 0}, "on_each_pair's_order": {"agree": 8, "disagree": 2}, "mean_difference": -4.52, "mean_absolute_difference_as_percent_of_the_mean_size": 28.3, "mean_absolute_difference_in_changes_between_members_as_percent_of_their_mean_size": 48.7}}}, {"quantity": "the wurtzite phase's C33, in GPa", "methods_and_checks": ["DFT, for one domain at 0 K, from structures that the learned potential PET-MAD proposed. Each functional has its own relaxations. Against measurements, the stiffness of stress-free cells in r²SCAN+rVV10 had errors of −19 to +14% (5 values) in ZnO and its alloys."], "members": [{"member": "n = 0 (Zn48O48)", "r²SCAN+rVV10": 223.0, "r²SCAN": 221.0, "PBEsol": 217.0, "LDA": 239.0, "HSE06": 219.0}, {"member": "n = 2 (Zn44Li2In2O48)", "r²SCAN+rVV10": 203.0, "r²SCAN": 202.0, "PBEsol": 199.0, "LDA": 218.0, "HSE06": 201.0}, {"member": "n = 4 (Zn40Li4In4O48)", "note": "Its own record lists a doubt. In PBEsol and LDA the wurtzite phase's gap is under 0.6 eV, where a functional's error in the gap can weigh heavily on the responses.", "r²SCAN+rVV10": 168.0, "r²SCAN": 166.0, "PBEsol": 164.0, "LDA": 180.0, "HSE06": 166.0}, {"member": "n = 8 (Zn32Li8In8O48)", "note": "Its own record lists a doubt. In PBEsol and LDA the wurtzite phase's gap is under 0.6 eV, where a functional's error in the gap can weigh heavily on the responses.", "r²SCAN+rVV10": 124.0, "r²SCAN": 123.0, "PBEsol": 126.0, "LDA": 137.0, "HSE06": 124.0}, {"member": "n = 12 (Zn24Li12In12O48)", "note": "Its own record lists a doubt. In PBEsol and LDA the wurtzite phase's gap is under 0.6 eV, where a functional's error in the gap can weigh heavily on the responses.", "r²SCAN+rVV10": 99.0, "r²SCAN": 103.0, "PBEsol": 104.0, "LDA": 109.0, "HSE06": 107.0}], "agreement": {"margin": 1.5, "all methods": {"on_each_member's_sign": {"agree": 5, "disagree": 0}, "on_each_pair's_order": {"agree": 10, "disagree": 0}}, "r²SCAN against r²SCAN+rVV10": {"on_each_member's_sign": {"agree": 5, "disagree": 0}, "on_each_pair's_order": {"agree": 10, "disagree": 0}, "mean_difference": -0.4, "mean_absolute_difference_as_percent_of_the_mean_size": 1.2, "mean_absolute_difference_in_changes_between_members_as_percent_of_their_mean_size": 4.0}, "PBEsol against r²SCAN+rVV10": {"on_each_member's_sign": {"agree": 5, "disagree": 0}, "on_each_pair's_order": {"agree": 10, "disagree": 0}, "mean_difference": -1.4, "mean_absolute_difference_as_percent_of_the_mean_size": 2.6, "mean_absolute_difference_in_changes_between_members_as_percent_of_their_mean_size": 8.6}, "LDA against r²SCAN+rVV10": {"on_each_member's_sign": {"agree": 5, "disagree": 0}, "on_each_pair's_order": {"agree": 10, "disagree": 0}, "mean_difference": 13.2, "mean_absolute_difference_as_percent_of_the_mean_size": 8.1, "mean_absolute_difference_in_changes_between_members_as_percent_of_their_mean_size": 4.6}, "HSE06 against r²SCAN+rVV10": {"on_each_member's_sign": {"agree": 5, "disagree": 0}, "on_each_pair's_order": {"agree": 10, "disagree": 0}, "mean_difference": 0.0, "mean_absolute_difference_as_percent_of_the_mean_size": 2.0, "mean_absolute_difference_in_changes_between_members_as_percent_of_their_mean_size": 8.0}}}]}